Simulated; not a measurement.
{"formula": "Ca2NiSbO6", "space_group": "P2_1/m", "property": "magnetic ground state among collinear orders", "method": {"name": "r²SCAN+U (U = 2.4 eV on Ni)", "program": "dft", "known_error": "On oxides and halides with a U in our tests, it told rightly whether a magnet has a net moment or is an antiferromagnet in 158 of 184, missed measured ordered moments by 0.3 μB on average, and gave an order to 10 of 11 that really have none. Its competing phases and elements may have used one too. Put on one zero, their energies agreed within 0.13 meV per atom in nine of ten, but about one magnetic run in fifty ended in another state."}, "notes": ["The moments are spins alone, and a site's is that within a sphere whose radius is about 0.4 of its atom's shortest bond.", "A label such as O2 counts that element's sites, in the structure's order.", "The values with spin–orbit coupling rest on a further run, with no atom moved and the spins started along c. All the others leave it out.", "The polarisation is averaged over about 0.1 eV."], "caution": "Some of these results are doubtful; see the notes after them.", "structure": {"cell": {"a": 5.454, "b": 7.618, "c": 5.542, "beta": 87.85}, "sites": [["Ca", "2e", 0.0178, 0.25, 0.4381], ["Ca", "2e", 0.4936, 0.25, 0.9592], ["Ni", "2a", 0, 0, 0], ["Sb", "2d", 0.5, 0, 0.5], ["O", "2e", 0.5989, 0.25, 0.5329], ["O", "2e", 0.9134, 0.25, 0.0321], ["O", "4f", 0.2012, 0.0473, 0.7043], ["O", "4f", 0.3091, 0.0483, 0.2165]], "relaxed_in": "r²SCAN+U (U = 2.4 eV on Ni)", "starting_structure": "a calculated one from the Alexandria database"}, "values": {"magnetic_order": "ferromagnetic", "kind_of_order_is_decided_in_this_method": false, "net_moment_μB_per_formula_unit": 1.0, "magnetisation_T": 0.1, "site_moments_μB": {"Ni": 1.28, "O2": -0.28, "O3": -0.04}, "spin_polarisation_at_fermi_level_percent": 100, "whole_band_gap_of_the_insulating_spin_eV": 2.56, "with_spin_orbit": {"sizes_of_spin_moments_μB": {"Ni": 1.28, "O": {"from": 0.01, "to": 0.28}}, "net_spin_moment_μB_per_formula_unit": 1.0}, "without_it_on_the_same_k_points": {"sizes_of_spin_moments_μB": {"Ni": 1.28, "O": {"from": 0.01, "to": 0.28}}, "net_spin_moment_μB_per_formula_unit": 1.0}, "list_of_orders": [{"order": "parallel spins", "energy_meV_per_magnetic_atom": 0}, {"order": "spins opposed in none of the Ni–Ni pairs at 3.81 Å, all at 5.45 Å and none at 5.54 Å", "energy_meV_per_magnetic_atom": 3.2}, {"order": "spins opposed in none of the Ni–Ni pairs at 3.81 Å, all at 5.45 Å and all at 5.54 Å", "energy_meV_per_magnetic_atom": 3.3}, {"order": "spins opposed in none of the Ni–Ni pairs at 3.81 Å, none at 5.45 Å and all at 5.54 Å", "energy_meV_per_magnetic_atom": 4.6}, {"order": "spins opposed in all of the Ni–Ni pairs at 3.81 Å, none at 5.45 Å and none at 5.54 Å", "energy_meV_per_magnetic_atom": 55}]}, "ground_state": {"method": "r²SCAN+U", "program": "dft", "energy_above_hull_meV_per_atom": 58}, "notes_on_the_results": {"notes": ["By their coarse meshes of k-points, the list's energies can be several meV off.", "The magnetic order is undecided, since the lowest states are too close to rank with confidence. One of them has opposed spins and no net moment, and the values are for another. The pairs that O bridges at over 140° are Ni–O–Ni at 3.81 Å (151°).", "This is the lowest state found from 13 collinear starts. The list's distances and energies, per Ni, are from rougher runs with fewer k-points, on the structure relaxed from parallel spins. With the two compared states relaxed and with the full k-points, the best other state lies 3.1 meV per Ni higher. The list leaves out further states, from +30 up.", "The electrons with a U may settle in several states, and this is the lowest that a search found in this cell.", "It is a half-metal, with its gap in the minority spin.", "The crystal comes out as a metal with its U, which suits insulators: a U favours moments, and an order of charges or orbitals that would open a gap can be missed."]}}